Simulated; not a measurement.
{"formula": "V2O5", "space_group": "Pnma", "property": "Seebeck coefficient against doping and temperature", "of": {"carriers": "electrons"}, "method": {"name": "Boltzmann equation at a constant relaxation time, on HSE06's bands with spin–orbit coupling, as our own script fitted them to its levels and r²SCAN's", "program": "The DFT code and BoltzTraP2 26.3.1"}, "notes": ["BoltzTraP2 interpolated the bands from 100 k-points that symmetry leaves distinct, and misses further points near the edges by about 2 meV.", "Each mass is that of one parabolic band with as many electrons and the same conductivity or Seebeck coefficient.", "While one sign of carrier conducts, the coefficient depends on how the relaxation time changes with energy, and not on its length. The second set of values has scattering in proportion to the density of states, which in doped crystals missed measurements by more, nearly always falling short, and sometimes had the wrong sign.", "Doping only moves the Fermi level in the static crystal's bands, which is crude at 10²¹ per cm³. Phonon drag and polarons are left out, and whether the crystal can be so doped or so heated isn't calculated.", "The remaining notes are on the crystal's structure and ground state.", "In our tests on thirteen oxides of pentavalent V, the gap in r²SCAN was from 13% narrower than the measured one to 30% wider, and more often wider."], "caution": "Some of these results are doubtful; see the notes after them.", "values": {"net_doping_per_cm3": [1e+18, 1e+19, 1e+20, 1e+21], "seebeck_coefficient_microvolt_per_K": {"300 K": [-694, -495, -300, -124], "600 K": [-771, -573, -375, -182], "900 K": [-803, -605, -406, -208]}, "seebeck_coefficient_with_scattering_by_density_of_states_microvolt_per_K": {"300 K": [-636, -438, -244, -81], "600 K": [-728, -530, -333, -148], "900 K": [-773, -575, -377, -183]}, "seebeck_coefficient_by_axis_microvolt_per_K": {"a": {"300 K": [-664, -466, -269, -82], "600 K": [-731, -533, -334, -140], "900 K": [-770, -571, -373, -176]}, "b": {"300 K": [-705, -507, -311, -136], "600 K": [-782, -584, -386, -191], "900 K": [-811, -612, -414, -215]}, "c": {"300 K": [-677, -479, -282, -96], "600 K": [-738, -540, -342, -144], "900 K": [-768, -570, -371, -171]}}, "conductivity_over_relaxation_time_1e18_per_ohm_m_s": {"300 K": [0.0075, 0.075, 0.74, 6.4], "600 K": [0.0058, 0.058, 0.58, 5.3], "900 K": [0.0047, 0.047, 0.46, 4.3]}, "conductivity_over_relaxation_time_by_axis_1e18_per_ohm_m_s": {"a": {"300 K": [0.0057, 0.057, 0.55, 3.8], "600 K": [0.0033, 0.033, 0.32, 2.6], "900 K": [0.0022, 0.022, 0.22, 1.9]}, "b": {"300 K": [0.016, 0.16, 1.6, 15], "600 K": [0.014, 0.14, 1.4, 13], "900 K": [0.011, 0.11, 1.1, 11]}, "c": {"300 K": [0.00093, 0.0093, 0.091, 0.69], "600 K": [0.00059, 0.0059, 0.058, 0.48], "900 K": [0.0004, 0.004, 0.039, 0.34]}}, "fermi_level_above_the_conduction_band_bottom_eV": {"300 K": [-0.15, -0.09, -0.02, 0.06], "600 K": [-0.35, -0.23, -0.11, 0.02], "900 K": [-0.58, -0.4, -0.22, -0.03]}, "conductivity_mass_in_electron_masses": {"300 K": [3.7, 3.7, 3.8, 4.4], "600 K": [4.8, 4.8, 4.9, 5.3], "900 K": [6.0, 6.0, 6.1, 6.5]}, "seebeck_mass_in_electron_masses": {"300 K": [4.7, 4.7, 4.7, 4.7], "600 K": [4.3, 4.3, 4.3, 4.1], "900 K": [3.7, 3.7, 3.6, 3.4]}, "highest_power_factor_over_relaxation_time_1e10_W_per_m_K2_s": {"300 K": 10, "600 K": 17, "900 K": 19}, "doping_at_that_power_factor_per_cm3": {"300 K": 6e+20, "600 K": 1e+21, "900 K": 1e+21}, "seebeck_coefficient_at_that_power_factor_microvolt_per_K": {"300 K": -158, "600 K": -182, "900 K": -208}, "gap_of_these_bands_eV": 3.56}, "structure": {"cell": {"a": 9.897, "b": 3.555, "c": 9.849}, "sites": [["V", "4c", 0.0703, 0.25, 0.1064], ["V", "4c", 0.374, 0.25, 0.0168], ["O", "4c", 0.0711, 0.25, 0.5372], ["O", "4c", 0.2441, 0.25, 0.1437], ["O", "4c", 0.2882, 0.25, 0.8826], ["O", "4c", 0.4359, 0.25, 0.544], ["O", "4c", 0.4955, 0.25, 0.2523]], "relaxed_in": "r²SCAN+rVV10", "starting_structure": "a calculated one from the Materials Project"}, "ground_state": {"method": "r²SCAN+rVV10", "program": "dft", "energy_above_hull_meV_per_atom": 26, "magnetic_order": "none"}, "notes_on_the_results": {"notes": ["The bands are r²SCAN's, corrected by a fit to HSE06's own levels at 50 k-points. Near the edges the fit misses a point that is left out of it by about 8 meV, on average.", "The bands have a gap of 3.56 eV, against a gap of 2.33 eV in r²SCAN with spin–orbit coupling.", "Within 0.3 eV of their bottom, the conduction bands have minima at Γ (one valley), at the zone-boundary point k = (0, 0, 0.5) (one valley, 0.02 eV higher), at Γ (one valley, 0.10 eV higher) and at the zone-boundary point k = (0.5, 0, 0.5) (one valley, 0.10 eV higher). Here k is in the reciprocal axes of the conventional cell. Near the valence band's top the fit misses one of HSE06's own levels by 40 meV. Valleys with a barrier of under 15 meV between them count as one.", "The values without an axis are for grains of all orientations side by side. It can conduct under 5% as well along c as it does at best, so the coefficient there is of little use.", "The highest power factor is sought among the dopings of 10¹⁷ to 10²¹ per cm³ that give the coefficient the carriers' own sign, and leave the Fermi level within 0.5 eV of the gap. At 600 and 900 K it is still rising at one of those limits.", "The remaining notes are on the crystal's structure and ground state.", "The crystal lies 26 meV per atom above another structure of this formula, one from our own calculations in space group P4/n."], "on_the_method": {"known_error": "In our only tests with gaps over 1 eV in r²SCAN, on three oxides and TiCoSb, whose gaps reach 2.2 eV, it fell short of all 14 measured coefficients, typically by a third."}}, "run_times": {"this_property": ["r²SCAN single point (28 atoms, 32 k-points): 16 s on 4 vCPUs (AMD EPYC).", "r²SCAN single point (28 atoms, 108 k-points): 9 s on 16 vCPUs (AMD EPYC).", "r²SCAN single point with band energies, 3 runs (28 atoms, 32 k-points): from 8 s (bands at 30 k-points) to 13 s (bands at 67 k-points) on 16 vCPUs (AMD EPYC), summing to 29 s.", "r²SCAN+SOC single point with band energies, 5 runs (28 atoms, 32 k-points): from 21 s (bands at 8 k-points) to 55 s (bands at 58 k-points) on 16 vCPUs (AMD EPYC), summing to 3.1 min.", "Gaussian-process model of a hybrid's correction to the bands, 4 runs: 2 to 3 s each on 4 vCPUs (AMD EPYC), summing to 10 s.", "HSE06+SOC single point with band energies, 6 runs (28 atoms, 12 k-points, light settings): from 71 s (bands at 6 k-points) to 2.3 min (bands at 9 k-points) on 32 vCPUs (AMD EPYC), summing to 9.2 min.", "BoltzTraP2, band interpolation and Boltzmann transport (28 atoms, 22 bands, 100 irreducible k-points): 6 s on 4 vCPUs (AMD EPYC).", "BoltzTraP2, band interpolation and search for valleys (28 atoms, 22 bands, 100 irreducible k-points): 3 s on 4 vCPUs (AMD EPYC).", "Together these used 6.0 vCPU-hours."]}}